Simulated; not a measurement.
{"formula": "Fr2RbScI6", "space_group": "Fm-3m", "property": "electric field gradients and quadrupole couplings", "method": {"name": "r²SCAN+rVV10", "program": "dft", "known_error": "In our tests on 74 crystals, 83 quadrupole couplings of various elements lay typically 10% from the measured ones, and within 25% four times in five, though small ones can be far off."}, "notes": ["The gradients are for atoms at rest. Vzz is the tensor's principal value of largest size. A coupling is the size of eQVzz/h, for the isotope's tabulated quadrupole moment Q (Stone, IAEA, INDC(NDS)-0833, 2021).", "Spin–orbit coupling is left out, which can move the gradients at and beside I. In our tests it moved some heavy elements' by next to nothing, and Bi's in Bi₂Se₃ by over half.", "The remaining notes are on the crystal's structure and ground state.", "Nearly all the compounds of Fr from which the hull is built are copies of like elements' compounds, so a missing competing phase is likelier than usual.", "The gap of a halide in r²SCAN+rVV10 is typically 25 to 35% too narrow, by our tests.", "With spin–orbit coupling a gap in r²SCAN+rVV10 is usually too narrow, so it needn't be nearer the real one than the gap without."], "structure": {"cell": {"a": 12.487}, "sites": [["Fr", "8c", 0.25, 0.25, 0.25], ["Rb", "4a", 0, 0, 0], ["Sc", "4b", 0.5, 0.5, 0.5], ["I", "24e", 0.2705, 0, 0]], "relaxed_in": "r²SCAN+rVV10", "starting_structure": "a guess, made by putting other elements into another crystal's structure, with its cell estimated from like compounds, by learned potentials and a fit to DFT's volumes"}, "values": {"sites": {"Fr": {"Vzz_1e21_V_per_m2": 0.0}, "Rb": {"Vzz_1e21_V_per_m2": 0.0}, "Sc": {"Vzz_1e21_V_per_m2": 0.0}, "I": {"Vzz_1e21_V_per_m2": 16.5, "asymmetry": 0.0, "Vzz_axis": "along ⟨100⟩ (towards a neighbouring Sc)", "isotope": "127I", "quadrupole_coupling_size_MHz": 274, "highest_NQR_line_MHz": 82.2}}}, "ground_state": {"method": "r²SCAN+rVV10", "program": "dft", "energy_above_hull_meV_per_atom": 50, "magnetic_order": "none"}, "notes_on_the_results": {"notes": ["Among the atoms of I, Vzz lies along 3 different directions.", "By Löwdin's projections, I's p orbital along the axis of Vzz holds 1.76 electrons, and the two across it 1.91 each on average. These counts move charge from anions to cations, so they compare only between sites with like neighbours, and to about 0.03 electron. In our tests an imbalance of under 0.2 electron followed the gradient poorly."]}, "run_times": {"this_property": ["r²SCAN+rVV10 single point with electric field gradients (10 atoms, 5×5×5 k-mesh): 39 s on 4 vCPUs (Intel Xeon).", "r²SCAN+rVV10 single point (10 atoms, 5×5×5 k-mesh): 52 s on 4 vCPUs (Intel Xeon).", "Together these used 6.1 vCPU-minutes."]}}